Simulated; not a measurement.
{"formula": "PtSi", "space_group": "Pnma", "property": "Seebeck coefficient against doping and temperature", "of": {"carriers": "holes"}, "method": {"name": "Boltzmann equation at a constant relaxation time, on HSE06's bands with spin–orbit coupling, as our own script fitted them to its levels and r²SCAN's", "program": "The DFT code and BoltzTraP2 26.3.1", "known_error": "In our tests on five undoped semimetals at 300 K, it had the wrong sign in two, and missed the measured coefficients by 8 to 79 μV/K, while it gave another, Fe₂VAl, a false gap of about 1 eV. In later tests with the DFT code on ScAs and WSi₂, whose bands overlap by over 1 eV, it had the right signs, and missed their small coefficients by up to 7 μV/K. Our only test on a doped crystal whose bands overlap by over 0.1 eV in r²SCAN was Cu₃SbSe₄, which is really a semiconductor, and there it missed measured coefficients by up to 370 μV/K."}, "notes": ["Each mass is that of one parabolic band with as many holes and the same conductivity or Seebeck coefficient. Those are of the holes alone, and count the undoped crystal's own among them. The Seebeck mass is null where no such band was found.", "The values without an axis are for grains of all orientations side by side.", "While one sign of carrier conducts, the coefficient depends on how the relaxation time changes with energy, and not on its length. The second set of values has scattering in proportion to the density of states, which in doped crystals missed measurements by more, nearly always falling short, and sometimes had the wrong sign. Among undoped semimetals it had the measured sign in CoSi, NbP, NbAs, TaAs and ScAs, but on r²SCAN's bands not in Fe₂VAl.", "Doping only moves the Fermi level in the static crystal's bands, which is crude at 10²¹ per cm³. Phonon drag and polarons are left out, and whether the crystal can be so doped or so heated isn't calculated."], "caution": "Some of these results are doubtful; see the notes after them.", "structure": {"cell": {"a": 5.616, "b": 3.61, "c": 5.95}, "sites": [["Pt", "4c", 0.0069, 0.25, 0.1938], ["Si", "4c", 0.3223, 0.25, 0.9176]], "relaxed_in": "r²SCAN", "starting_structure": "a measured one from the Crystallography Open Database"}, "values": {"seebeck_coefficient_microvolt_per_K": null}, "ground_state": {"method": "r²SCAN", "program": "dft", "energy_above_hull_meV_per_atom": 0, "magnetic_order": "none"}, "notes_on_the_results": {"notes": ["The interpolation misses further points by about 17 meV, which is more than our check allows. So the figures are only a guide, and aren't counted as this crystal's values.", "The bands are r²SCAN's, corrected by a fit to HSE06's own levels at 58 k-points. Near the edges the fit misses a point that is left out of it by about 13 meV, on average.", "The bands have an overlap of 1.96 eV, against an overlap of 1.66 eV in r²SCAN with spin–orbit coupling. A narrow gap or an overlap can change much with the method, and these results with it. HSE06 was made self-consistent on a thin k-mesh, which can widen a narrow gap by about 0.05 eV.", "Within 0.3 eV of their top, the valence bands have maxima at a point near k = (0.42, 0, 0.3) (4 valleys). Here k is in the reciprocal axes of the conventional cell. Valleys with a barrier of under 15 meV between them count as one.", "BoltzTraP2 interpolated the bands from 838 k-points that symmetry leaves distinct, and misses further points in and around the overlap by about 17 meV.", "If the real crystal has a gap, even HSE06 may leave it too narrow or closed, since the structure was relaxed without one, which can move the bonds that set it.", "The undoped crystal's own electrons and holes change the coefficient by 10 μV/K or more up to 10²¹ per cm³ at 300 K, up to 10²¹ at 600 K and up to 10²¹ at 900 K, and the second set's often at heavier doping and lower temperature too. Those values, of which some even have their sign reversed, hang on the overlap, and on giving electrons and holes the same relaxation time.", "The undoped values hang on the overlap, and the coefficient above all on the assumption that electrons and holes have the same relaxation time.", "No doping that was calculated gives the coefficient the carriers' own sign, so they have no power factor."]}, "run_times": {"this_property": ["r²SCAN+SOC single point with band energies, 11 runs (8 atoms, 400 k-points): from 10 s (bands at 12 k-points) to 25 s (bands at 147 k-points) on 16 vCPUs (AMD EPYC), summing to 3.2 min.", "Gaussian-process model of a hybrid's correction to the bands, 4 runs: 1 s each on 4 vCPUs (Intel Xeon), summing to 4 s.", "HSE06+SOC single point with band energies, 3 runs (8 atoms, 45 k-points, light settings): from 3.6 min (bands at 14 k-points) to 4.8 min (bands at 18 k-points) on 16 vCPUs (AMD EPYC), summing to 12 min.", "BoltzTraP2, band interpolation and Boltzmann transport (8 atoms, 10 bands, 838 irreducible k-points): 32 s on 4 vCPUs (Intel Xeon).", "BoltzTraP2, band interpolation and search for valleys (8 atoms, 10 bands, 838 irreducible k-points): 27 s on 4 vCPUs (Intel Xeon).", "Together these used 4.2 vCPU-hours."]}}